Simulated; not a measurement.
{"series": "Loss of a proton from Ru(III) with n × catecholate, at a net charge of +3 − 2n", "what_changes": "the number of ligands, n", "about": "These values are gathered from the members' own records, and the series may have further members that aren't given here. A pair of members is compared in the methods that have both. The methods disagree on it if two put it in opposite orders, each by more than any stated margin, and it's otherwise too close to tell if one is within that margin. Signs are counted likewise. A percentage is null where the mean size is within the margin. Agreement between methods doesn't show that they're right.", "quantities": [{"quantity": "pKa, with 12 outer waters", "methods_and_checks": ["Single points in def2-TZVPD and SMD water, with any CCSD(T) in a local approximation (DLPNO) and near its basis limit, on B3LYP-D4's structures and vibrations of the lowest forms that a learned potential proposed, at 25 °C. Any CCSD(T) has ωB97M-V's outer waters. All methods share their arrangements, which scatter by about 6 kJ/mol a solute, so small differences between members may be chance. Against 183 pKa values of complexes and oxoacids that were measured, or follow from measured constants, ωB97M-V's values with 12 outer waters were 1.6 powers of ten off on average (26% of their mean size), with a mean error of −0.3. The other methods' average misses were: PBE0-D3(BJ) 2.2, r²SCAN-D4 2.6, CCSD(T) 2.1 (on 81). Between like-charged cases that differ only in the ion or the ligand, the 1548 changes were off by 55% of their measured mean size, and 90% of the 1221 of a power of ten or more had the right sign. Within one oxidation state, the 563 changes were off by 80% of their measured mean size, and 85% of the 362 of a power of ten or more had the right sign. The check of ωB97M-V, whose marks were 2 powers of ten, 50% and 85%, was missed. "], "members": [{"member": "n = 1", "note": "[Ru(C₆H₄O₂)(H₂O)₄]⁺ ⇌ [Ru(C₆H₄O₂)(OH)(H₂O)₃] + H⁺.", "ωB97M-V": 3.5, "PBE0-D3(BJ)": 3.0, "r²SCAN-D4": 3.2}, {"member": "n = 2", "note": "[Ru(C₆H₄O₂)₂(H₂O)₂]⁻ ⇌ [Ru(C₆H₄O₂)₂(OH)(H₂O)]²⁻ + H⁺.", "ωB97M-V": 8.7, "PBE0-D3(BJ)": 7.7, "r²SCAN-D4": 6.5}], "agreement": {"margin": 0.5, "all methods": {"on_each_member's_sign": {"agree": 2, "disagree": 0}, "on_each_pair's_order": {"agree": 1, "disagree": 0}}, "PBE0-D3(BJ) against ωB97M-V": {"on_each_member's_sign": {"agree": 2, "disagree": 0}, "on_each_pair's_order": {"agree": 1, "disagree": 0}, "mean_difference": -0.75, "mean_absolute_difference_as_percent_of_the_mean_size": 12.3, "mean_absolute_difference_in_changes_between_members_as_percent_of_their_mean_size": 9.6}, "r²SCAN-D4 against ωB97M-V": {"on_each_member's_sign": {"agree": 2, "disagree": 0}, "on_each_pair's_order": {"agree": 1, "disagree": 0}, "mean_difference": -1.25, "mean_absolute_difference_as_percent_of_the_mean_size": 20.5, "mean_absolute_difference_in_changes_between_members_as_percent_of_their_mean_size": 36.5}}}, {"quantity": "pKa, with no outer waters", "methods_and_checks": ["Single points in def2-TZVPD and SMD water, with any CCSD(T) in a local approximation (DLPNO) and near its basis limit, on B3LYP-D4's structures and vibrations of the lowest forms that a learned potential proposed, at 25 °C. Each species' form was chosen by ωB97M-V, allowing for outer waters, and so needn't be its lowest without them, or in another method. Against 184 pKa values of complexes and oxoacids that were measured, or follow from measured constants, ωB97M-V's values with no outer waters were 3.7 powers of ten off on average (61% of their mean size), with a mean error of −1.6. The other methods' average misses were: PBE0-D3(BJ) 3.7, r²SCAN-D4 3.6, LC-ωPBE-D3(BJ) 3.8, CCSD(T) 4.3 (on 98). Between like-charged cases that differ only in the ion or the ligand, the 1583 changes were off by 91% of their measured mean size, and 87% of the 1256 of a power of ten or more had the right sign. Within one oxidation state, the 564 changes were off by 118% of their measured mean size, and 85% of the 363 of a power of ten or more had the right sign. The check of ωB97M-V, whose marks were 2 powers of ten, 50% and 85%, was missed. "], "members": [{"member": "n = 1", "note": "[Ru(C₆H₄O₂)(H₂O)₄]⁺ ⇌ [Ru(C₆H₄O₂)(OH)(H₂O)₃] + H⁺.", "PBE0-D3(BJ)": 3.9, "r²SCAN-D4": 2.7, "LC-ωPBE-D3(BJ)": 3.1}, {"member": "n = 2", "note": "[Ru(C₆H₄O₂)₂(H₂O)₂]⁻ ⇌ [Ru(C₆H₄O₂)₂(OH)(H₂O)]²⁻ + H⁺.", "ωB97M-V": 9.9, "PBE0-D3(BJ)": 12.3, "r²SCAN-D4": 10.8, "LC-ωPBE-D3(BJ)": 12.5}]}]}